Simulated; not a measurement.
{"material": "a (111) superlattice of perovskite SrTiO₃ and CaZrO₃, with 3 and 1 planes of cations in turn, stress-free", "wanted": "its permittivity, soft modes and gap, as a capacitor's dielectric", "series": ["a (111) superlattice of perovskite SrTiO₃ and another oxide, with 3 and 1 planes of cations in turn, stress-free: that oxide changes", "a (111) superlattice of perovskite SrTiO₃ and CaZrO₃, stress-free: the number of planes of each changes"], "method": "Plane-wave PAW DFT in VASP 6.6.1 (a patched build, r10), at 0 K and without spin, in a neutral periodic cell, Sr₆Ca₂Ti₆Zr₂O₂₄. It has a cutoff of 600 eV, mostly the GW potentials, a correction for Pulay stress, and 8 k-points, moved a quarter of a step off Γ. The learned potential PET-MAD searched for distortions from 34 shaken starts, and PBEsol relaxed its lowest 2 minima and went on from the lowest. Each functional relaxed the atoms and the lattice itself, and went on downhill wherever a vibration at Γ was unstable, alone or with a strain, whose stiffness was taken from the learned potential. So only distortions with this cell's period were tried. Force constants are by central differences: along all 117 directions in PBEsol, and along the soft and polar ones (19 in r²SCAN+rVV10 and 24 in the LDA) in the others, with PBEsol's between the rest. Optical permittivities and Born charges are by perturbation theory, which VASP doesn't have for meta-GGAs. So each permittivity that is labelled r²SCAN+rVV10 has that functional's structure and forces, but PBEsol's optical part and Born charges on that structure. For fields of 1 MV/cm, the atoms are relaxed at fixed strain under the field's forces on their zero-field Born charges, with the symmetry that the field leaves. Gaps are on a finer mesh through Γ. A hybrid's is for the r²SCAN+rVV10 structure, as PBEsol's gap there plus the hybrid's change from it on a coarse mesh. The dielectric-dependent hybrid is PBE0 with its share of exact exchange set to 1 over PBEsol's mean optical permittivity there.", "definitions": "Permittivities are relative and at fixed strain, for one domain with classical ions at 0 K, and have no part from moving walls, hopping defects or carriers. a, b and c are the conventional axes of the ideal perovskite structure, as this cell deforms them. Where it shears them, values along a, b and c are along the three perpendicular directions that lie nearest to them. A mean is a third of the trace. A numerical range is for every force constant being 0.1 eV/Å² stiffer or softer, and a permittivity is given as over a value where a direction that carries a dipole is too flat to resolve. The permittivity between two fields is the change in electric displacement over the change in field, each applied to the relaxed cell. An axis's soft mode is the lowest transverse vibration that gives at least a tenth of the ions' permittivity along it, or else the one that gives most. Where several give about a tenth, a slight change in the forces can change which that is. A negative frequency is an imaginary one. A polar distortion is one that allows a polarisation which the ions on their ideal sites wouldn't, and may be only a dopant's off-centring. Shifts are from the nearest ideal sites, less the anions' mean shift. Their polarisation has no part from the electrons, and includes that of the atoms that move around a dopant or vacancy, which isn't ferroelectricity. Space groups hold within 0.012 Å, and coordinations are Hoppe's effective ones. A cell's framework is the bonds of the cations on Ti's sites, up to 1.3 times each one's mean length. The cell counts as its phase while it keeps most of the ideal framework's bonds, gains few others, and keeps roughly its shape, so it may be tilted, distorted, or rebuilt around a dopant.", "known_errors": ["Against measurements, where the first method is judged by marks that were set beforehand. In these checks alone, a cell with any polar distortion counts as having a 1/ε of 0, since none of the measured crystals is ferroelectric.", "1/ε of titanates and KTaO₃ at room temperature, in r²SCAN+rVV10, PBEsol and the LDA: 5 values are off by a mean 46%, 61% and 32%, or with signs −43%, −61% and −12% (mark 20%). That misses. Scored again afterwards, with each polar cell's own permittivity: 5 values are off by a mean 36%, 42% and 32%, or with signs −33%, −41% and −12%.", "1/ε of rutile, titanates and BaZrO₃ under 50 K, in r²SCAN+rVV10, PBEsol and the LDA: 6 values are off by a mean 32%, 49% and 31%, or with signs −27%, −49% and −2.7% (mark 20%). That misses.", "1/ε between undoped oxides or their axes, in r²SCAN+rVV10, PBEsol and the LDA: 20 changes are off by 23%, 24% and 26% of their mean size (mark 50%); the sign is right in 20, 20 and 20 of 20 (mark 80%). That passes. Scored again afterwards, with each polar cell's own permittivity: 20 changes are off by 24%, 26% and 26% of their mean size; the sign is right in 20, 19 and 20 of 20.", "Whether a crystal, alloy or strained film is ferroelectric when cold, in r²SCAN+rVV10, PBEsol and the LDA: it's right in 17, 15 and 17 of 19 (mark 80%). That passes.", "SrTiO₃'s permittivity between ±1 MV/cm at room temperature, from a fit that is probably extrapolated, and which of two directions in rutile a field lowers more, in r²SCAN+rVV10, PBEsol and the LDA: 1 value is off by 39%, 54% and 17%, or with signs 39%, 54% and 17% (mark 30%); the sign is right in 1, 1 and 1 of 1 (mark 100%). That misses.", "Undoped oxides' soft modes at room temperature, in r²SCAN+rVV10, PBEsol and the LDA: 11 values are off by a mean 17%, 27% and 15%, or with signs −14%, −27% and −9% (mark 15%). That misses.", "Undoped oxides' lattice constants at room temperature, in r²SCAN+rVV10, PBEsol and the LDA: 12 values are off by a mean 0.2%, 0.3% and 1.2%, or with signs −0.2%, −0.3% and −1.2% (mark 0.5%). That passes.", "Undoped oxides' optical permittivity, which for the first method is PBEsol's on its structure, in r²SCAN+rVV10, PBEsol and the LDA: 7 values are off by a mean 15%, 16% and 15%, or with signs 15%, 16% and 15% (mark 10%). That misses.", "Undoped oxides' gaps, mostly optical ones, in HSE06, the dielectric-dependent hybrid, r²SCAN+rVV10, PBEsol and the LDA: 18 values are off by a mean 8%, 6%, 29%, 42% and 40%, or with signs −2.6%, 3.0%, −29%, −42% and −40% (mark 10%); 11 changes are off by 38%, 20%, 38%, 48% and 43% of their mean size (mark 50%); the sign is right in 10, 11, 10, 9 and 10 of 11 (mark 80%). That passes.", "No superlattice has a check against measurements.", "Undoped SrTiO₃ is slightly ferroelectric here in r²SCAN+rVV10 and PBEsol, but not in the LDA, so a change that undoes this can raise its permittivity. The real crystal isn't polar even when cold, because of its ions' quantum motion, which is left out here.", "A ferroelectric cell's permittivity is that of one frozen domain. So a dopant or strain that makes it more polar can lower it here, and yet raise it at room temperature, by bringing the Curie point nearer. No such permittivity has a check against measurements.", "A finer k-mesh moved a soft mode's force constant by up to 0.1 eV/Å² in rutile, anatase and SrTiO₃, which is about 3% of a permittivity of 100, and 30% of one of 1,000. Equivalent axes can differ by as much. Four cases were repeated whole on finer meshes, which moved their gaps by under 1%.", "In the first 63 repeats in Quantum ESPRESSO, with other potentials, PBEsol's 1/ε differed by a median 3%. Soft crystals differed more: KTaO₃'s permittivity was about 330 here and 2,500 there, and BaO's 109 and 75.", "The learned potential slightly favours polar forms. Of the first 135 cells that were searched again from another seed, two ended lower, by 1 and 4 meV per formula unit. "], "doubts": ["Some of these results are doubtful; see the notes after them."], "static_permittivity_normal_to_the_layers": {"r²SCAN+rVV10": 66.2, "PBEsol": 61.6, "LDA": 61.5}, "static_permittivity_along_a_b_c": {"r²SCAN+rVV10": [72.3, 72.3, 72.3], "PBEsol": [68.6, 68.6, 68.6], "LDA": [62.6, 62.6, 62.6]}, "mean_static_permittivity": {"r²SCAN+rVV10": 72.3, "PBEsol": 68.6, "LDA": 62.6}, "principal_static_permittivities": {"r²SCAN+rVV10": [66.2, 75.4, 75.4], "PBEsol": [61.6, 72.0, 72.0], "LDA": [61.5, 63.2, 63.2]}, "optical_permittivity_along_a_b_c": {"PBEsol on the r²SCAN+rVV10 structure": [5.63, 5.63, 5.63], "PBEsol": [5.59, 5.59, 5.59], "LDA": [5.64, 5.64, 5.64]}, "normal to the layers": {"static_permittivity's_numerical_range": {"r²SCAN+rVV10": [63.8, 68.7], "PBEsol": [59.5, 64.0], "LDA": [59.4, 63.8]}, "permittivity_between_fields_of_±1_MV_per_cm": {"r²SCAN+rVV10": 69.2, "PBEsol": 63.8, "LDA": 63.4}, "polarisation_gained_in_each_field_uC_per_cm2": {"r²SCAN+rVV10": [6.93, 5.15], "PBEsol": [6.31, 4.82], "LDA": [6.2, 4.84]}, "energy_stored_in_each_field_J_per_cm3": {"r²SCAN+rVV10": [3.67, 2.48], "PBEsol": [3.34, 2.33], "LDA": [3.28, 2.33]}}, "soft_mode_along_a_b_c_per_cm": {"r²SCAN+rVV10": [173, 173, 173], "PBEsol": [171, 171, 171], "LDA": [178, 178, 178]}, "its_share_of_the_ions'_permittivity": {"r²SCAN+rVV10": [0.29, 0.29, 0.29], "PBEsol": [0.2, 0.2, 0.2], "LDA": [0.14, 0.14, 0.14]}, "the_cell's_lowest_and_highest_optical_vibration_per_cm": {"PBEsol": [75, 825]}, "gap_eV": {"r²SCAN+rVV10": 3.0, "PBEsol": 2.64, "LDA": 2.62, "HSE06": 4.15, "dielectric-dependent hybrid": 4.22}, "dielectric-dependent_hybrid's_share_of_exact_exchange": 0.178, "space_group": {"r²SCAN+rVV10": "R3, whose arrangement is itself polar", "PBEsol": "R3, whose arrangement is itself polar", "LDA": "R3, whose arrangement is itself polar"}, "a_b_c_A": {"r²SCAN+rVV10": [3.938, 3.938, 3.938], "PBEsol": [3.932, 3.932, 3.932], "LDA": [3.896, 3.896, 3.896]}, "angles_deg": {"r²SCAN+rVV10": [89.8, 89.8, 89.8], "PBEsol": [89.7, 89.7, 89.7], "LDA": [89.8, 89.8, 89.8]}, "volume_per_formula_unit_A3": {"r²SCAN+rVV10": 61.06, "PBEsol": 60.81, "LDA": 59.12}, "mean_polar_shift_of_Ti_along_a_b_c_A": {"r²SCAN+rVV10": [-0.063, -0.063, -0.063], "PBEsol": [-0.073, -0.073, -0.073], "LDA": [-0.064, -0.064, -0.064]}, "polarisation_of_the_ions'_shifts_by_formal_charges_uC_per_cm2": {"r²SCAN+rVV10": 19.7, "PBEsol": 23.0, "LDA": 21.6}, "mean_angle_at_the_anions_that_join_octahedra_deg": {"r²SCAN+rVV10": 162.8, "PBEsol": 161.9, "LDA": 161.6}, "what_explains_them_in_r²SCAN+rVV10": {"by_element": {"Sr": {"mean_bond_A": 2.717, "shortest_bond_A": 2.526, "coordination": 10.4, "largest_shift_A": 0.15, "mean_PBEsol_born_charge_along_a_b_c_e": [2.51, 2.51, 2.51]}, "Ca": {"mean_bond_A": 2.442, "shortest_bond_A": 2.381, "coordination": 6.2, "largest_shift_A": 0.4, "mean_PBEsol_born_charge_along_a_b_c_e": [2.49, 2.49, 2.49]}, "Ti": {"mean_bond_A": 1.952, "shortest_bond_A": 1.88, "coordination": 5.8, "largest_shift_A": 0.13, "mean_PBEsol_born_charge_along_a_b_c_e": [6.53, 6.53, 6.53]}, "Zr": {"mean_bond_A": 2.071, "shortest_bond_A": 2.043, "coordination": 6.0, "largest_shift_A": 0.1, "mean_PBEsol_born_charge_along_a_b_c_e": [6.47, 6.47, 6.47]}, "O": {"largest_shift_A": 0.43, "mean_PBEsol_born_charge_along_a_b_c_e": [-3.01, -3.01, -3.01]}}, "framework's_bonds": {"ideal": 48, "lost": 0, "new": 0}, "valence_edge": {"over_the_mean_potential_at_the_oxygen_cores_eV": 121.95, "elements'_shares": {"O": 0.96}}, "conduction_edge": {"over_the_mean_potential_at_the_oxygen_cores_eV": 124.95, "elements'_shares": {"Ti": 0.85, "O": 0.06, "Zr": 0.06}}}, "changes": {"from": "perovskite SrTiO₃, stress-free", "1000 over the mean static permittivity": {"r²SCAN+rVV10": 12.3, "PBEsol": 11.5, "LDA": 14.5, "methods_agree_on_the_sign": "yes"}, "the gap, in eV": {"r²SCAN+rVV10": 0.62, "PBEsol": 0.52, "LDA": 0.64, "HSE06": 0.66, "dielectric-dependent hybrid": 0.8, "methods_agree_on_the_sign": "yes"}}, "r²SCAN+rVV10_structure": {"cell_A": [[3.931, -3.931, 0.0], [3.959, 3.959, 7.89], [-3.931, -3.931, 7.861]], "fractional_positions": {"Sr": "0.5000 0.9992 0.5003; 0.5001 0.2529 0.7490; 0.0000 0.9992 0.0003; 0.0001 0.2529 0.2490; 0.0000 0.4892 0.5036; 0.5000 0.4892 0.0036", "Ca": "0.0000 0.7118 0.7627; 0.5000 0.7118 0.2627", "Ti": "0.0000 0.1209 0.6263; 0.0000 0.3669 0.8777; 0.5000 0.1209 0.1263; 0.5000 0.3669 0.3777; 0.5000 0.6190 0.6270; 0.0000 0.6190 0.1270", "Zr": "0.5000 0.8697 0.8767; 0.0000 0.8697 0.3767", "O": "0.9537 0.0131 0.4981; 0.2693 0.0131 0.7213; 0.0375 0.2573 0.7482; 0.7767 0.0132 0.7675; 0.4537 0.0131 0.9981; 0.2767 0.0132 0.2675; 0.7693 0.0131 0.2213; 0.5375 0.2573 0.2482; 0.2323 0.2573 0.4786; 0.7304 0.2573 0.5160; 0.4582 0.5040 0.4982; 0.2701 0.5040 0.7698; 0.7717 0.5039 0.7281; 0.5762 0.7491 0.7437; 0.2304 0.2573 0.0160; 0.9582 0.5040 0.9982; 0.2717 0.5039 0.2281; 0.0762 0.7491 0.2437; 0.2219 0.7491 0.5417; 0.7323 0.2573 0.9786; 0.7701 0.5040 0.2698; 0.7020 0.7490 0.4655; 0.2020 0.7490 0.9655; 0.7219 0.7491 0.0417"}}, "notes_on_the_results": {"doubts": ["In r²SCAN+rVV10, PBEsol and the LDA the cell is polar, so its permittivity may be a frozen ferroelectric's, and far from that at room temperature."]}, "run_times": ["a search with the learned potential PET-MAD, 3 runs (20 to 40 atoms): 64 to 187 s each on 16 vCPUs (AMD EPYC).", "PBEsol relaxation in VASP, 3 runs (40 atoms): 251 to 451 s each on 32 vCPUs (AMD EPYC).", "PBEsol forces on displaced atoms in VASP, 7 runs (40 atoms): 1,298 to 2,222 s each on 32 vCPUs (AMD EPYC, Intel Xeon).", "r²SCAN+rVV10 relaxation in VASP (40 atoms): 885 s on 32 vCPUs (Intel Xeon).", "PBEsol permittivity and Born charges by perturbation theory in VASP, 2 runs (40 atoms): 2,035 to 2,931 s each on 32 vCPUs (AMD EPYC).", "r²SCAN+rVV10 forces on displaced atoms in VASP, 5 runs (40 atoms): 665 to 1,471 s each on 32 vCPUs (AMD EPYC, Intel Xeon).", "r²SCAN+rVV10 relaxation under constant forces in VASP, 2 runs (40 atoms): 1,126 to 1,332 s each on 32 vCPUs (AMD EPYC, Intel Xeon).", "r²SCAN+rVV10 levels on a fine mesh in VASP (40 atoms): 822 s on 32 vCPUs (Intel Xeon).", "PBEsol relaxation under constant forces in VASP, 2 runs (40 atoms): 315 to 454 s each on 32 vCPUs (AMD EPYC).", "PBEsol levels on a fine mesh in VASP, 2 runs (40 atoms): 483 to 621 s each on 32 vCPUs (AMD EPYC).", "LDA relaxation in VASP (40 atoms): 485 s on 32 vCPUs (AMD EPYC).", "LDA forces on displaced atoms in VASP, 4 runs (40 atoms): 227 to 1,218 s each on 32 vCPUs (AMD EPYC, Intel Xeon).", "LDA permittivity and Born charges by perturbation theory in VASP (40 atoms): 3,270 s on 32 vCPUs (Intel Xeon).", "LDA relaxation under constant forces in VASP, 2 runs (40 atoms): 390 to 407 s each on 32 vCPUs (AMD EPYC).", "LDA levels on a fine mesh in VASP (40 atoms): 541 s on 32 vCPUs (AMD EPYC).", "HSE06 single point in VASP, 3 runs (20 to 40 atoms): 371 to 1,231 s each on 32 vCPUs (AMD EPYC, Intel Xeon).", "dielectric-dependent hybrid single point in VASP (40 atoms): 825 s on 32 vCPUs (AMD EPYC).", "PBEsol relaxation in VASP, 4 runs (20 atoms): 86 to 316 s each on 16 vCPUs (AMD EPYC, Intel Xeon).", "PBEsol forces on displaced atoms in VASP, 4 runs (20 atoms): 560 to 1,289 s each on 16 vCPUs (AMD EPYC).", "r²SCAN+rVV10 relaxation in VASP, 3 runs (20 atoms): 293 to 1,237 s each on 16 vCPUs (AMD EPYC).", "PBEsol permittivity and Born charges by perturbation theory in VASP, 2 runs (20 atoms): 764 to 1,308 s each on 16 vCPUs (AMD EPYC).", "r²SCAN+rVV10 forces on displaced atoms in VASP, 5 runs (20 atoms): 593 to 871 s each on 16 vCPUs (AMD EPYC).", "LDA relaxation in VASP, 2 runs (20 atoms): 154 to 856 s each on 16 vCPUs (AMD EPYC).", "LDA forces on displaced atoms in VASP, 3 runs (20 atoms): 135 to 442 s each on 16 vCPUs (AMD EPYC).", "PBEsol levels on a fine mesh in VASP, 2 runs (20 atoms): 126 to 176 s each on 16 vCPUs (AMD EPYC)."]}